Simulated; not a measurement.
{"formula": "Hf6CrTe2", "space_group": "P-62m", "property": "altermagnetism and spin splitting", "method": {"name": "r²SCAN", "program": "dft", "known_error": "Its classing of a given order agreed with a second analysis for all 137 antiferromagnets in our tests, so it is as sure as the calculated order and structure."}, "notes": ["The values leave out spin–orbit coupling.", "The remaining notes are on the crystal's structure and ground state.", "r²SCAN can give a metal moments that are too large, or that the real one lacks, and can choose the wrong order.", "r²SCAN puts the magnetic metals Cr, Fe and Co too low in energy beside many of their compounds, so this crystal's energy above the hull may be too high."], "values": {"is_altermagnet": false, "largest_spin_moment_within_a_sphere_μB": 2.19}, "structure": {"cell": {"a": 7.712, "c": 3.642}, "sites": [["Hf", "3f", 0.3993, 0, 0], ["Hf", "3g", 0.7567, 0, 0.5], ["Cr", "1a", 0, 0, 0], ["Te", "2d", "1/3", "2/3", 0.5]], "relaxed_in": "r²SCAN", "starting_structure": "a calculated one from the Alexandria database"}, "ground_state": {"method": "r²SCAN", "program": "dft", "energy_above_hull_meV_per_atom": 65, "magnetic_order": "antiferromagnetic"}, "notes_on_the_results": {"notes": ["In the calculated order, spins are parallel out to 7.28 Å, and opposed in 2/3 of the Cr–Cr pairs at 7.71 Å and in 2/3 at 8.53 Å. The real crystal's pattern can be another.", "It isn't an altermagnet, since a translation takes one spin's atoms to the other's, which makes the two spins' bands the same at every k-point. None of the orders that were searched is one."]}}